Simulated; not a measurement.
{"formula": "Li2FeIn(P2O7)2", "space_group": "P1", "property": "refractive index and optical absorption", "method": {"name": "r²SCAN+U by independent particles, moved to HSE06's gap, without excitons, local fields, phonons or spin–orbit coupling", "program": "dft", "known_error": "We have no test on magnets, and in our tests on 54 other crystals with direct gaps over 1.2 eV, it missed the refractive index measured below the gap by 3% on average."}, "notes": ["In a magnet one shift for all transitions is crude, and those within an ion's own shell, which colour many such crystals, are missing.", "Spin–orbit coupling, which is left out, may change the gap and this spectrum.", "The onsets share the error of HSE06's gap. In our tests on 44 magnetic insulators of 3d metals, HSE06 missed the measured gap, mostly an edge of absorption, by 0.7 eV on average, and was usually too wide.", "The remaining notes are on the crystal's structure and ground state.", "In our tests on oxides, the gap in r²SCAN with a U missed measured ones by 0.5 eV on average, and was about as often too wide as too narrow.", "r²SCAN+U can choose the wrong magnetic order, or give one to a crystal that really has none."], "structure": {"cell": {"a": 4.874, "b": 7.03, "c": 8.287, "alpha": 90.28, "beta": 90.19, "gamma": 109.5}, "sites": [["Li", "1a", 0, 0, 0], ["Li", "1a", 0.3671, 0.336, 0.5079], ["Fe", "1a", 0.9698, 0.9428, 0.6437], ["In", "1a", 0.4057, 0.4104, 0.1442], ["P", "1a", 0.3891, 0.7561, 0.4381], ["P", "1a", 0.5877, 0.1963, 0.8224], ["P", "1a", 0.7828, 0.1421, 0.3272], ["P", "1a", 0.9809, 0.5967, 0.9214], ["O", "1a", 0.0476, 0.7952, 0.8321], ["O", "1a", 0.1188, 0.8077, 0.4735], ["O", "1a", 0.249, 0.5402, 0.9515], ["O", "1a", 0.3177, 0.5505, 0.3569], ["O", "1a", 0.3803, 0.1525, 0.6789], ["O", "1a", 0.428, 0.1731, 0.9827], ["O", "1a", 0.5762, 0.9119, 0.305], ["O", "1a", 0.5774, 0.7685, 0.5866], ["O", "1a", 0.5896, 0.2726, 0.3314], ["O", "1a", 0.7709, 0.4318, 0.8004], ["O", "1a", 0.801, 0.0808, 0.8207], ["O", "1a", 0.8197, 0.6061, 0.0767], ["O", "1a", 0.9489, 0.1577, 0.4855], ["O", "1a", 0.9804, 0.1786, 0.1806]], "relaxed_in": "r²SCAN+U (U = 2.5 eV on Fe)", "starting_structure": "a calculated one from the Materials Project"}, "values": {"refractive_index_at_long_wavelengths": 1.64, "electronic_permittivity": 2.69, "refractive_index_at_589_nm": 1.66, "refractive_index_at_589_nm_by_polarisation": {"at 34° from b": 1.64, "at 46° from c": 1.67, "at 45° from c": 1.68}, "birefringence_at_long_wavelengths": 0.027, "birefringence_at_589_nm": 0.031, "abbe_number": 40, "onset_of_direct_absorption_at_1_per_μm_eV": 4.26, "onset_above_band_gap_eV": 0.01, "onset_of_direct_absorption_at_10_per_μm_eV": 4.33, "direct_absorption_at_589_nm_per_μm": 0, "efficiency_of_an_ideal_solar_cell_0.5_μm_thick_by_direct_absorption_percent": 0.0}, "ground_state": {"method": "r²SCAN+U", "program": "dft", "energy_above_hull_meV_per_atom": 0, "magnetic_order": "antiferromagnetic"}, "notes_on_the_results": {"notes": ["Every transition is moved up by 1.17 eV, which makes the least direct gap 4.26 eV, as in HSE06. That is also its band gap, to within 0.02 eV.", "The transition across r²SCAN+U's least direct gap is weak: its Kane energy 2|p|²/m is 0.01 eV, as a mean over polarisations. That is summed over the 2 transitions within about 0.03 eV of the lowest. No transition at that point up to 3.0 eV higher has a mean Kane energy of 1 eV. But absorption is strong just above that gap, so the transition across the least direct gap doesn't describe the edge.", "The polarisations' onsets lie close together: their spread, from where one reaches 1 per μm to where all do, is 0.03 eV.", "Up to 11 eV, the mean ε₂, smoothed by 0.1 eV, has peaks of 0.79 at 4.5 eV, 0.76 at 5.4 eV, 0.77 at 6.3 eV and 0.83 at 9.2 eV."]}, "run_times": {"this_property": ["HSE06 single point with band energies (44 atoms, 12 k-points, bands at 8 k-points, spin-polarised): 4.8 min on 16 vCPUs (Intel Xeon).", "r²SCAN+U single point with independent-particle optics (44 atoms, 80 k-points, 40-point k-mesh for the optics, 269 bands, k·p interpolation between the k-points, spin-polarised): 2.5 min on 16 vCPUs (AMD EPYC).", "r²SCAN+U single point with independent-particle optics (44 atoms, 80 k-points, 1 k-point for the optics, 76 empty bands, spin-polarised): 2.6 min on 16 vCPUs (AMD EPYC).", "Together these used 2.6 vCPU-hours."]}}